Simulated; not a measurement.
{"material": "LaRh3Ga2", "space_group": "P6/mmm (191)", "method": "Plane-wave PAW DFT in our DFT code, on a perfect, fully ordered crystal, which may really be disordered, or stable only at another pressure or temperature. The main method, r²SCAN, relaxed it at 0 K within its space group, and searched its primitive cell for a lower electronic or magnetic state. Its Fermi surface is in r²SCAN, PBEsol, LAK (the meta-GGA of Lebeda, Aschebrock and Kümmel), HSE06 and r²SCAN with spin–orbit coupling, all from that structure and any moments, with no further search. Spin–orbit coupling is left out unless it's named. The interpolated bands were cut into sheets at a row of energies, for a thermal mean at 295 K, and Chambers's formula was summed over the electrons' semiclassical orbits on them, without magnetic breakdown. Except in any section on phonons, the scattering isn't calculated. Every state is assumed to have either the same mean free path λ or the same relaxation time, whose size then cancels from the weak-field Hall coefficient. In r²SCAN, PBEsol, LAK, HSE06 and r²SCAN with spin–orbit coupling the sheets are the program's coarser ones, since the run with the usual ones failed. The Hall tensors for assumed scattering in r²SCAN, PBEsol, LAK, HSE06 and r²SCAN with spin–orbit coupling, at 295 K, and any bands' parts of them, come instead from further runs, in which our own code summed the weak-field limit of Chambers's formula over the sheets' triangles, with no orbits. Those sheets were cut at the usual accuracy, though in PBEsol, LAK and r²SCAN with spin–orbit coupling without the program's optional refinement.", "definitions": "The Hall tensor R is that of E = (R B) × J, and is negative for electrons. Its mean is a third of its trace. The Hall density is 1/|eR|, from that mean, and counts the carriers only for a single round pocket. ρλ is the resistivity times an equal path, and its mean is that of the mean conductivity. The Hall mobility is the size of the mean R over the mean resistivity, so in an anisotropic metal it mixes directions. It's left out where the anisotropy is extreme, or puts it above the mobility for every choice of axes. The ballistic conductance is per area of the named plane. x lies along a, y in the plane of a and b, and z at right angles to both.", "tests": "Our tests, as shares of a Hall tensor's largest component (or of 0.5e-10 m³/C, if that is more), for assumed scattering: in the main method, finer meshes and sheets moved about 4,000 metals' tensors at 0 K by a median 0.3%, about one in 100 by over 10%, and the worst by 56%. Our own sum over the triangles stands in for the orbits where the usual sheets failed, where ρλ differs over tenfold between directions, or where the tensors at 0 and 295 K lie very far apart. In PBEsol, VASP with BoltzTraP2 repeated 131 cells of up to 8 atoms within a median 2.5% for equal paths and 5% for equal times, though a tenth were over about 20% off, and the worst 73%. The finer settings moved the mean transverse magnetoresistance at 100 T nm by a median 0.3% of itself and up to 20%, where it's over 0.001%. HSE06's k-mesh is twice as coarse as the others', and neither it nor the phonons' meshes were tested.", "lab_check": "Our Hall coefficients missed their lab check, which was fixed beforehand for equal paths. In 15 nonmagnetic compounds at room temperature, two of them silicides and none an aluminide, the main method's differed from the measured ones by a median 59%, with one sign wrong, and 5 of 14 elements' signs were wrong too. For equal times the compounds' differed by 57%, with no sign wrong. With the phonons' own scattering they differed by 39%, with no sign wrong, in the 14 that gave a value. Most of the measurements are of films or were read off figures, and three doubtful ones were left out. Other studies of three of our worst misses, which we looked for only afterwards, differ from those used by up to tenfold and lie nearer to ours, so these figures may overstate our errors up to twofold.", "series": ["Crystals in P6/mmm with 1 La, 3 Rh and 2 X in the primitive cell: Hall coefficients"], "doubts": ["Some of these results are doubtful; see the notes after them."], "with_the_phonons'_scattering": "Its phonons weren't calculated, so its stability is unchecked too.", "Hall_coefficient_at_295_K_for_assumed_scattering_1e-10_m3_C": {"r²SCAN": {"equal_mean_free_paths": {"field along a": -0.785, "field along c": 10.1, "mean": 2.83}, "equal_relaxation_times": {"field along a": -0.268, "field along c": 11.0, "mean": 3.48}}, "PBEsol": {"equal_mean_free_paths": {"field along a": -0.429, "field along c": 10.7, "mean": 3.29}, "equal_relaxation_times": {"field along a": -0.23, "field along c": 11.0, "mean": 3.52}}, "LAK": {"equal_mean_free_paths": {"field along a": -0.859, "field along c": 10.7, "mean": 2.98}, "equal_relaxation_times": {"field along a": -0.205, "field along c": 11.3, "mean": 3.62}}, "HSE06": {"equal_mean_free_paths": {"field along a": -0.386, "field along c": 8.71, "mean": 2.65}, "equal_relaxation_times": {"field along a": -0.268, "field along c": 11.0, "mean": 3.47}}, "r²SCAN with spin–orbit coupling": {"equal_mean_free_paths": {"field along a": -0.724, "field along c": 10.2, "mean": 2.91}, "equal_relaxation_times": {"field along a": -0.144, "field along c": 11.2, "mean": 3.63}}}, "its_mean_for_equal_paths": {"sign": "All 5 methods with a value have it positive, though they share that assumption.", "range_across_methods_1e-10_m3_C": 0.64, "as_percent_of_their_mean_size": 22.0}, "from_that_mean": {"r²SCAN": {"sign": "as of holes", "Hall_density_1e22_per_cm3": 2.2, "Hall_density_per_atom": 0.386, "Hall_mobility_for_each_nm_of_path_cm2_V_s": 2.47}, "PBEsol": {"sign": "as of holes", "Hall_density_1e22_per_cm3": 1.9, "Hall_density_per_atom": 0.332, "Hall_mobility_for_each_nm_of_path_cm2_V_s": 2.85}, "LAK": {"sign": "as of holes", "Hall_density_1e22_per_cm3": 2.09, "Hall_density_per_atom": 0.366, "Hall_mobility_for_each_nm_of_path_cm2_V_s": 2.68}, "HSE06": {"sign": "as of holes", "Hall_density_1e22_per_cm3": 2.36, "Hall_density_per_atom": 0.413, "Hall_mobility_for_each_nm_of_path_cm2_V_s": 2.25}, "r²SCAN with spin–orbit coupling": {"sign": "as of holes", "Hall_density_1e22_per_cm3": 2.14, "Hall_density_per_atom": 0.375, "Hall_mobility_for_each_nm_of_path_cm2_V_s": 2.52}}, "by_band_in_r²SCAN_for_equal_paths": {"about": "The bands near the Fermi level, upwards in energy, but for those with next to no part. Two that a screw axis sticks together on a face of the zone count as one.", "bands": [{"percent_of_the_conductivity": 8.3, "part_of_the_mean_Hall_coefficient_1e-10_m3_C": 1.44}, {"percent_of_the_conductivity": 51.2, "part_of_the_mean_Hall_coefficient_1e-10_m3_C": 1.84}, {"percent_of_the_conductivity": 21.7, "part_of_the_mean_Hall_coefficient_1e-10_m3_C": 0.034}, {"percent_of_the_conductivity": 17.5, "part_of_the_mean_Hall_coefficient_1e-10_m3_C": 0.071}, {"percent_of_the_conductivity": 1.2, "part_of_the_mean_Hall_coefficient_1e-10_m3_C": -0.546}]}, "magnetoresistance": {"about": "The rise of the resistivity in a field, in % and to no finer than 0.001, for equal paths. It depends only on the field times the path. A mean is over fields and currents along x, y and z. These values have no lab check.", "transverse_mean": {"r²SCAN": {"100 T nm": 1.3, "1000 T nm": 29.0}, "PBEsol": {"100 T nm": 1.4, "1000 T nm": 31.0}, "LAK": {"100 T nm": 1.3, "1000 T nm": 28.0}, "HSE06": {"100 T nm": 1.2, "1000 T nm": 28.0}, "r²SCAN with spin–orbit coupling": {"100 T nm": 1.1, "1000 T nm": 29.0}}, "longitudinal_mean": {"r²SCAN": {"100 T nm": 0.74, "1000 T nm": 12.0}, "PBEsol": {"100 T nm": 0.77, "1000 T nm": 12.0}, "LAK": {"100 T nm": 0.71, "1000 T nm": 12.0}, "HSE06": {"100 T nm": 0.64, "1000 T nm": 10.0}, "r²SCAN with spin–orbit coupling": {"100 T nm": 0.54, "1000 T nm": 11.0}}, "in_r²SCAN_at_100_T_nm": {"field along x": {"current along x": 1.1, "current along y": 2.3, "current along z": 0.58}, "field along y": {"current along x": 2.3, "current along y": 1.1, "current along z": 0.58}, "field along z": {"current along x": 1.0, "current along y": 1.0, "current along z": 0.066}}}, "Fermi_surface": {"r²SCAN": {"rho_lambda_1e-16_ohm_m2": {"along a": 23.7, "along c": 5.62, "mean": 11.4}, "mean_speed_1e5_m_s": 6.67, "ballistic_conductance_1e15_S_m2": {"(0001)": 0.978, "(10-10)": 0.382, "(11-20)": 0.378, "(10-11)": 0.86}}, "PBEsol": {"rho_lambda_1e-16_ohm_m2": {"along a": 23.0, "along c": 5.79, "mean": 11.5}, "mean_speed_1e5_m_s": 6.32, "ballistic_conductance_1e15_S_m2": {"(0001)": 0.952, "(10-10)": 0.387, "(11-20)": 0.383, "(10-11)": 0.846}}, "LAK": {"rho_lambda_1e-16_ohm_m2": {"along a": 24.2, "along c": 5.34, "mean": 11.1}, "mean_speed_1e5_m_s": 6.69, "ballistic_conductance_1e15_S_m2": {"(0001)": 1.03, "(10-10)": 0.383, "(11-20)": 0.379, "(10-11)": 0.895}}, "HSE06": {"rho_lambda_1e-16_ohm_m2": {"along a": 23.7, "along c": 5.85, "mean": 11.7}, "mean_speed_1e5_m_s": 7.86, "ballistic_conductance_1e15_S_m2": {"(0001)": 0.946, "(10-10)": 0.38, "(11-20)": 0.376, "(10-11)": 0.833}}, "r²SCAN with spin–orbit coupling": {"rho_lambda_1e-16_ohm_m2": {"along a": 24.1, "along c": 5.66, "mean": 11.6}, "mean_speed_1e5_m_s": 6.54, "ballistic_conductance_1e15_S_m2": {"(0001)": 0.972, "(10-10)": 0.375, "(11-20)": 0.372, "(10-11)": 0.852}}}, "at_0_K": {"Hall_coefficient_1e-10_m3_C": {"r²SCAN": {"equal_mean_free_paths": {"field along a": -1.53, "field along c": 6.94, "mean": 1.29}, "equal_relaxation_times": {"field along a": -0.308, "field along c": 11.0, "mean": 3.47}}}, "largest_change_of_a_component_with_finer_meshes_and_sheets_in_r²SCAN": {"equal_mean_free_paths": {"1e-10_m3_C": 0.38, "percent_of_the_largest_component": 5.4}, "equal_relaxation_times": {"1e-10_m3_C": 0.019, "percent_of_the_largest_component": 0.2}}}, "copper_calculated_likewise": {"Hall_coefficient_at_295_K_1e-10_m3_C": {"with_the_phonons'_scattering": {"r²SCAN": -0.399, "PBEsol": -0.389, "RPBE": -0.477}, "equal_mean_free_paths": {"r²SCAN": -0.357, "PBEsol": -0.358, "LAK": -0.35, "HSE06": -0.375}, "equal_relaxation_times": {"r²SCAN": -0.452, "PBEsol": -0.453, "LAK": -0.444, "HSE06": -0.472}}, "transverse_magnetoresistance_at_100_T_nm_percent": {"r²SCAN": 0.027, "PBEsol": 0.027, "LAK": 0.027, "HSE06": 0.028}}, "structure_in_r²SCAN": {"conventional_cell": {"lengths_A": [5.6495, 5.6495, 3.7969], "angles_deg": [90.0, 90.0, 120.0]}, "primitive_vectors_A": [[5.6495, 0.0, 0.0], [-2.8248, 4.8926, 0.0], [0.0, 0.0, 3.7969]], "fractional_sites": [["La", 0.0, 0.0, 0.0], ["Rh", 0.5, 0.0, 0.5], ["Rh", 0.0, 0.5, 0.5], ["Rh", 0.5, 0.5, 0.5], ["Ga", 0.3333, 0.6667, 0.0], ["Ga", 0.6667, 0.3333, 0.0]]}, "notes_on_the_results": {"doubts": ["In HSE06 the program warned of a possible lower state, with a gap or unpaired spins, though true metals can get that warning too. None was searched for.", "At 0 K, finer settings move r²SCAN's Hall tensor for equal paths by over 5% of its largest component.", "In r²SCAN its ρλ differs 4.2-fold between directions, so a polycrystal's Hall coefficient can lie far from this mean."]}, "run_times": ["r²SCAN relaxation of the crystal, with a search for lower electronic states, in our DFT code (6 atoms): 77 s on 32 vCPUs (Intel Xeon).", "r²SCAN Fermi sheets at 295 K, with their orbits in a magnetic field, in our DFT code, in which at least one calculation stopped for want of memory: 25 s on 16 vCPUs (Intel Xeon).", "r²SCAN Fermi sheets at 295 K, with their orbits in a magnetic field, in our DFT code (6 atoms): 86 s on 16 vCPUs (AMD EPYC 9755).", "r²SCAN Fermi sheets at 0 K, with their orbits in a magnetic field, in our DFT code, 2 runs (6 atoms): 27 to 109 s each on 16 vCPUs (AMD EPYC, Intel Xeon).", "PBEsol Fermi sheets at 295 K, with their orbits in a magnetic field, in our DFT code, in which at least one calculation stopped for want of memory: 48 s on 16 vCPUs (Intel Xeon).", "PBEsol Fermi sheets at 295 K, with their orbits in a magnetic field, in our DFT code (6 atoms): 24 s on 16 vCPUs (AMD EPYC).", "LAK Fermi sheets at 295 K, with their orbits in a magnetic field, in our DFT code, in which at least one calculation stopped for want of memory: 35 s on 16 vCPUs (AMD EPYC 9755).", "LAK Fermi sheets at 295 K, with their orbits in a magnetic field, in our DFT code (6 atoms): 35 s on 16 vCPUs (AMD EPYC).", "HSE06 Fermi sheets at 295 K, with their orbits in a magnetic field, in our DFT code, in which at least one calculation stopped for want of memory: 44 s on 16 vCPUs (Intel Xeon).", "HSE06 Fermi sheets at 295 K, with their orbits in a magnetic field, in our DFT code (6 atoms): 42 s on 16 vCPUs (AMD EPYC).", "r²SCAN with spin–orbit coupling Fermi sheets at 295 K, with their orbits in a magnetic field, in our DFT code, in which at least one calculation stopped for want of memory: 61 s on 16 vCPUs (Intel Xeon).", "r²SCAN with spin–orbit coupling Fermi sheets at 295 K, with their orbits in a magnetic field, in our DFT code (6 atoms): 55 s on 16 vCPUs (AMD EPYC 9755).", "r²SCAN Fermi sheets at 295 K, for the sum over their triangles, in our DFT code (6 atoms): 201 s on 16 vCPUs (Intel Xeon).", "PBEsol Fermi sheets at 295 K, for the sum over their triangles, in our DFT code (6 atoms): 13 s on 16 vCPUs (AMD EPYC).", "LAK Fermi sheets at 295 K, for the sum over their triangles, in our DFT code (6 atoms): 41 s on 16 vCPUs (Intel Xeon).", "HSE06 Fermi sheets at 295 K, for the sum over their triangles, in our DFT code, 2 runs (6 atoms): 40 to 276 s each on 16 vCPUs (AMD EPYC).", "r²SCAN with spin–orbit coupling Fermi sheets at 295 K, for the sum over their triangles, in our DFT code (6 atoms): 32 s on 16 vCPUs (AMD EPYC)."]}